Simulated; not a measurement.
{"formula": "La4SnTeSe2", "space_group": "Imma", "property": "relaxed structure and formation energy", "method": {"name": "r²SCAN+rVV10", "program": "dft"}, "notes": ["A learned potential took the relaxation's first steps, and DFT finished it. No distortion of lower symmetry was looked for, except any that an order of spins or orbitals brings, so the crystal may be unstable against one.", "The values with spin–orbit coupling rest on a further run, with no atom moved. All the others leave it out.", "The hull is built from a list of measured and predicted phases of these elements, in the same method. Most of those were relaxed by a learned potential and then loosely by DFT, which in a few left the potential's cell as it was.", "The states at the Fermi level are averaged over about 0.1 eV.", "A label such as La1 counts that element's sites, in the structure's order.", "Our list of phases has no other structure of this formula, so none was compared."], "values": {"formation_energy_eV_per_atom": -1.848, "energy_above_hull_meV_per_atom": 17, "cohesive_energy_eV_per_atom": 5.38, "band_gap_eV": 0.0, "states_at_fermi_level_per_eV_per_atom": 0.4, "unenhanced_sommerfeld_coefficient_mJ_per_K2_per_mol_of_atoms": 0.94, "density_g_per_cm3": 6.35, "volume_Å3_per_atom": 31.38, "magnetic_order": "none", "formation_energy_with_spin_orbit_eV_per_atom": -1.848, "band_gap_with_spin_orbit_eV": 0.0, "states_at_fermi_level_with_spin_orbit_per_eV_per_atom": 0.4, "dimensions_of_bonding": 3, "is_polar": false, "nearest_neighbours_Å": {"La–Se": 3.07, "La–Sn": 3.18, "La–Te": 3.23}, "neighbours": {"La1": "3 Se (2 at 3.07 and 1 at 3.13 Å), 1 Sn at 3.18 Å and 2 Te at 3.24 Å", "La2": "3 Se (1 at 3.08 and 2 at 3.12 Å), 2 Sn at 3.19 Å and 1 Te at 3.23 Å [LaSe₃Te, with angles of 89, 92 and 178°]", "Sn": "6 La (2 at 3.18 and 4 at 3.19 Å) [octahedron]", "Te": "6 La (2 at 3.23 and 4 at 3.24 Å)", "Se1": "6 La (4 at 3.12 and 2 at 3.13 Å)", "Se2": "6 La (4 at 3.07 and 2 at 3.08 Å)"}, "lowest_mixture_of_other_formulas": [{"formula": "La4SnSe3", "space_group": "I4/mmm", "share_of_atoms": 0.5, "formation_energy_eV_per_atom": -1.958, "structure_is_from": "Alexandria"}, {"formula": "La3SnTe2", "space_group": "C2/c", "share_of_atoms": 0.375, "formation_energy_eV_per_atom": -1.605, "structure_is_from": "Alexandria"}, {"formula": "LaSe", "space_group": "Fm-3m", "share_of_atoms": 0.125, "formation_energy_eV_per_atom": -2.274, "structure_is_from": "the Materials Project"}], "energy_above_that_mixture_meV_per_atom": 17}, "structure": {"cell": {"a": 8.874, "b": 8.969, "c": 12.618}, "sites": [["La", "8h", 0, 0.0136, 0.7478], ["La", "8i", 0.2445, 0.25, 0.5061], ["Sn", "4a", 0, 0, 0], ["Te", "4c", 0.25, 0.25, 0.25], ["Se", "4b", 0, 0, 0.5], ["Se", "4d", 0.25, 0.25, 0.75]], "relaxed_in": "r²SCAN+rVV10", "before_relaxation": {"source": "a calculated one from the Alexandria database", "space_group": "Imma", "cell": {"a": 8.894, "b": 9.005, "c": 12.65}, "sites": [["La", "8h", 0, 0.0135, 0.7472], ["La", "8i", 0.2436, 0.25, 0.5061], ["Sn", "4a", 0, 0, 0], ["Te", "4c", 0.25, 0.25, 0.25], ["Se", "4b", 0, 0, 0.5], ["Se", "4d", 0.25, 0.25, 0.75]]}}, "notes_on_the_results": {"notes": ["Through its 2 Te and 3 Se, La1 shares edges with 8 La, and corners with 9 La (La–Se/Te–La 91 to 180°). Through its 1 Te and 3 Se, La2 shares edges with 5 La, and corners with 10 La (La–Se/Te–La 91 to 180°). That count leaves out Sn.", "The formation energy is relative to double hcp La, grey Sn, trigonal Te and trigonal Se.", "No lower state came from starting with parallel spins."], "on_the_method": {"known_error": "On compounds with a large volume per atom in our tests, it missed measured formation enthalpies by 0.06 eV per atom and volumes by 1.7% on average. Its competing phases and elements may have used any of our builds. Put on one zero, their energies agreed within 0.13 meV per atom in nine of ten, but about one magnetic run in fifty ended in another state."}}, "run_times": {"relaxation_and_ground_state": ["The learned potential PET-MAD, first guess at the structure, which DFT may not use (16 atoms): 13 s on 4 vCPUs (AMD EPYC).", "r²SCAN+rVV10 single point, 2 runs (16 atoms): 13 s (72 k-points, light settings) and 29 s (3×3×3 k-mesh, spin-polarised) on 4 vCPUs (AMD EPYC).", "r²SCAN+rVV10 single point, 3 runs (16 atoms): from 19 s (72 k-points, spin-polarised, light settings) to 21 s (192 k-points) on 16 vCPUs (Intel Xeon), summing to 59 s.", "r²SCAN+rVV10 relaxation (16 atoms, 72 k-points, 5 steps): 16 s on 16 vCPUs (Intel Xeon).", "r²SCAN+rVV10 single point with band energies (16 atoms, 5×5×5 k-mesh, bands at 98 k-points): 54 s on 16 vCPUs (AMD EPYC).", "r²SCAN+rVV10 single point with density of states (16 atoms, 48 k-points, 384-point k-mesh for the density of states): 14 s on 16 vCPUs (AMD EPYC).", "r²SCAN+rVV10+SOC single point with density of states (16 atoms, 48 k-points, 384-point k-mesh for the density of states): 1.8 min on 16 vCPUs (Intel Xeon).", "Together these used 70 vCPU-minutes."]}}